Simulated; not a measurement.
{"formula": "Ba2InGa3Sn4", "space_group": "P-4m2", "property": "orbital make-up of the electronic states", "method": {"name": "r²SCAN, with Löwdin's projections of the states", "program": "our DFT code", "known_error": "In our tests on 61 crystals, our DFT code and VASP agreed within 0.05 eV on a centre and 1 point on a share nine times in ten, but another choice of orbitals often changes a share by 10 to 60% of itself, and typically moves a centre by 0.1 eV, or by 0.3 for an early metal's d and 0.7 for a metal's p."}, "notes": ["Our DFT code projects the states on free atoms' orbitals, made orthogonal by Löwdin's method, and our own script averages over energy, so counts and shares are approximate.", "A shell's centre is the mean energy of the middle 80% of its filled states, over all its element's atoms, and its marks are the means around their 10% and 90% points. Its count includes its share of the bonds, so a formally empty shell has one too.", "Energies are from the Fermi level, and states are counted down to −17 eV. A shell may have gaps between its marks, so its centre is a mean and needn't be a level. Weight in a distant band can pull a mark far out, and the centre too.", "Densities of states are of both spins, and are converged to about 5%, except beside narrow peaks and in dips. Those at the Fermi level are averaged over about 0.1 eV, so beside a steep edge they take in its tail.", "The rest of the states lies in shells that aren't named, such as most elements' outer s, or in no orbital, as between the atoms. Most metals' empty p shells aren't projected on, so their neighbours' counts and shares take in part of that weight.", "The empty d shell of Ba is projected on for the shares, and not for the counts.", "The d shell of Ba is wide enough to take in part of the neighbours' states, so its weight at the Fermi level can be too high.", "These states are calculated without spin–orbit coupling, which would split Ba 5p, In 5p and Sn 5p.", "The remaining notes are on the crystal's structure and ground state.", "r²SCAN puts grey tin, the reference for Sn, about 0.1 eV per atom too far below white tin, the metal (against the real difference in Mehl et al., arXiv:2010.07168). So a metal's formation energy can be about 0.1 eV too high for each Sn atom, as our fit to measured intermetallics also finds, with a wide scatter. That changes its energy above the hull only where elemental Sn is a competing phase."], "values": {"filled_shells": {"Ba 5p": {"electrons_per_atom": 6.0, "centre_eV": -14.47, "lower_mark_eV": -14.5, "upper_mark_eV": -14.1}, "In 5s": {"electrons_per_atom": 1.3, "centre_eV": -5.63, "lower_mark_eV": -9.4, "upper_mark_eV": -1.3}, "In 5p": {"electrons_per_atom": 2.1, "centre_eV": -3.65, "lower_mark_eV": -9.2, "upper_mark_eV": -0.8}, "Ga 4s": {"electrons_per_atom": 1.3, "centre_eV": -6.36, "lower_mark_eV": -9.6, "upper_mark_eV": -2.0}, "Ga 4p": {"electrons_per_atom": 2.2, "centre_eV": -3.55, "lower_mark_eV": -8.7, "upper_mark_eV": -0.9}, "Sn 5s": {"electrons_per_atom": 1.4, "centre_eV": -7.45, "lower_mark_eV": -9.8, "upper_mark_eV": -2.9}, "Sn 5p": {"electrons_per_atom": 2.8, "centre_eV": -3.01, "lower_mark_eV": -7.4, "upper_mark_eV": -0.8}}, "states_at_the_fermi_level_per_eV_per_atom": 0.34, "mean_states_per_eV_per_atom_in_ranges_from_the_fermi_level": {"−1.5 to 0 eV": 0.36, "−0.3 to 0 eV": 0.33, "0 to 0.3 eV": 0.36, "0 to 1.5 eV": 0.49}, "shares_at_the_fermi_level_percent": {"Sn 5p": 34, "Ga 4p": 20, "Ba 5d": 16, "In 5p": 8, "Ga 4s": 8, "Sn 5s": 6, "In 5s": 3, "the rest": 5}, "states_at_the_fermi_level_per_eV_per_atom_of_its_element": {"Ba 5d": 0.28, "In 5s": 0.12, "In 5p": 0.28, "Ga 4s": 0.087, "Ga 4p": 0.22, "Sn 5s": 0.048, "Sn 5p": 0.3}}, "structure": {"cell": {"a": 5.174, "c": 10.588}, "sites": [["Ba", "2g", 0, 0.5, 0.2515], ["In", "1a", 0, 0, 0], ["Ga", "1b", 0.5, 0.5, 0], ["Ga", "2g", 0, 0.5, 0.6123], ["Sn", "1c", 0.5, 0.5, 0.5], ["Sn", "1d", 0, 0, 0.5], ["Sn", "2g", 0, 0.5, 0.8695]], "relaxed_in": "r²SCAN", "starting_structure": "a calculated one from the Alexandria database"}, "ground_state": {"method": "r²SCAN", "program": "our DFT code", "energy_above_hull_meV_per_atom": 41, "magnetic_order": "none"}, "notes_on_the_results": {"notes": ["Within 1.5 eV of the Fermi level the density of states, per eV and atom and averaged over about 0.1 eV, is highest (0.77) at the upper end of that range. Within 1.5 eV of the Fermi level it is lowest (0.27) at −0.35 eV."]}, "run_times": {"this_property": ["Our DFT code, r²SCAN single point with density of states, 2 runs (10 atoms, 196 k-points, 1,183-point k-mesh for the density of states): 31 to 32 s each on 16 vCPUs (AMD EPYC).", "Of these, the runs added for the analysis of the shells (methods run: r²SCAN) used 8.3 vCPU-minutes.", "Of these, the runs added for the analysis of the Fermi level (methods run: r²SCAN) used 8.5 vCPU-minutes.", "A calculation may also rest on runs that weren't added for it."]}}